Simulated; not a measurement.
{"formula": "CaCu2O4", "space_group": "I4_1/a", "property": "Raman spectrum", "method": {"name": "harmonic modes at Γ, from force constants, Born charges and Raman tensors by perturbation theory in r²SCAN, with Placzek's formula for a powder's areas at 532 nm and 300 K, off resonance", "program": "The DFT code, with our own scripts for the modes, their symmetries and their areas", "known_error": "In our tests on 40 insulators, half of 110 measured Raman lines were met within 1.4%, and nine in ten within 7%; the line of largest area was the one that is measured strongest in 8 of 10 crystals (whose spectra we took from memory), and no efficiency was set against a measured one."}, "notes": ["Strongest means of largest area. Widths aren't calculated, and a narrow line may stand taller.", "Only a few kinds of bond are examined in naming a mode's motion, so it may also stretch others.", "The remaining notes are on the crystal's structure and ground state.", "In our tests on oxides and fluorides of Cu or Ag that is beyond divalent, the gap in r²SCAN was typically 45 to 65% narrower than HSE06's, which may itself be too wide."], "caution": "Some of these results are doubtful; see the notes after them.", "values": {"lines_allowed_by_symmetry": 11, "strongest_line_cm-1": 523, "strongest_line_percent_of_area": 43, "strongest_line_efficiency_1e-9_per_cm_per_sr": 2900, "total_efficiency_1e-9_per_cm_per_sr": 6900, "lines": [{"frequency_cm-1": 223, "symmetry": "Eg", "area_percent_of_strongest": 33, "kinetic_energy_and_motion": "Ca 92%"}, {"frequency_cm-1": 237, "symmetry": "Ag", "area_percent_of_strongest": "<1", "kinetic_energy_and_motion": "O 100%"}, {"frequency_cm-1": 239, "symmetry": "Bg", "area_percent_of_strongest": 6, "kinetic_energy_and_motion": "Ca 99%"}, {"frequency_cm-1": 298, "symmetry": "Eg", "area_percent_of_strongest": 2, "kinetic_energy_and_motion": "O 93%"}, {"frequency_cm-1": 317, "symmetry": "Bg", "area_percent_of_strongest": 8, "kinetic_energy_and_motion": "O 100%"}, {"frequency_cm-1": 476, "symmetry": "Eg", "area_percent_of_strongest": 29, "kinetic_energy_and_motion": "O 100%"}, {"frequency_cm-1": 476, "symmetry": "Bg", "area_percent_of_strongest": 12, "kinetic_energy_and_motion": "O 99%"}, {"frequency_cm-1": 523, "symmetry": "Ag", "area_percent_of_strongest": 100, "kinetic_energy_and_motion": "O 100%; stretches Cu–O"}, {"frequency_cm-1": 569, "symmetry": "Ag", "area_percent_of_strongest": 16, "kinetic_energy_and_motion": "O 100%; stretches Cu–O"}, {"frequency_cm-1": 602, "symmetry": "Eg", "area_percent_of_strongest": 11, "kinetic_energy_and_motion": "O 100%; stretches Cu–O"}, {"frequency_cm-1": 651, "symmetry": "Bg", "area_percent_of_strongest": 16, "kinetic_energy_and_motion": "O 100%; stretches Cu–O"}], "optical_modes_by_where_symmetry_allows_them": {"Raman": "3Ag + 4Bg + 4Eg", "infrared": "6Au + 6Eu", "neither Raman nor infrared": "6Bu"}, "mean_electronic_permittivity": 8.08}, "structure": {"origin_choice": 2, "cell": {"a": 5.706, "c": 9.391}, "sites": [["Ca", "4a", 0, 0.25, 0.125], ["Cu", "8d", 0, 0, 0.5], ["O", "16f", 0.1423, 0.0246, 0.3257]], "relaxed_in": "r²SCAN", "starting_structure": "a calculated one from the Materials Project"}, "ground_state": {"method": "r²SCAN", "program": "dft", "energy_above_hull_meV_per_atom": 0, "magnetic_order": "none"}, "notes_on_the_results": {"notes": ["In the vibration at 523 cm⁻¹, with the largest move of an atom taken as 0.1 Å, the first-order changes of length include +0.02 to +0.08 Å for Cu–O (1.83 Å long) and −0.06 to −0.05 Å for Ca–O (2.42 to 2.46 Å long, and changing most at 2.42).", "With a least direct gap of only 1.02 eV in r²SCAN, the Raman strengths are rough, and in our test a gap of 1.2 eV gave ZnO the wrong strongest line. They grow fast as a gap narrows, so any error in the gap shows in them, and a laser of 2.33 eV that is near the real gap, or above it, gives other strengths, by resonance.", "A separate calculation of its harmonic spectrum, by frozen waves, found no imaginary mode at its own wavevectors.", "The remaining notes are on the crystal's structure and ground state.", "Learned potentials relaxed some other structures of this formula and put them higher, and DFT didn't calculate them, so one may still be lower."]}, "run_times": {"this_property": ["r²SCAN DFPT Γ-point phonons, permittivity and Born charges with their ground state (14 atoms, 144 k-points, further k-points of its own for the field's response): 92 s on 16 vCPUs (AMD EPYC).", "r²SCAN DFPT Raman tensors and χ⁽²⁾ with their ground state (14 atoms, 4×4×4 k-mesh, further k-points of its own for the field's response): 43 s on 16 vCPUs (AMD EPYC).", "Together these used 36 vCPU-minutes."]}}